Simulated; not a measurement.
{"formula": "CsMnP4O12", "space_group": "P2_1", "property": "spontaneous polarisation and its reversal", "method": {"name": "r²SCAN+U (U = 1.7 eV on Mn), by the Berry phase along a path from a relaxed non-polar structure, at 0 K", "program": "The DFT code, with our own scripts for that structure, the path, the branch and the barrier", "known_error": "In our tests on 22 ferroelectric phases, the polarisation at 0 K was typically 28% from the one measured at finite temperature and usually too high, by half or more in all five with barriers under 5 meV per atom. At worst it was 6.6 times the measured one in SrBi₂Ta₂O₉ and 3.5 times in Sn₂P₂S₆, or 1.9 and 2.3 times other published values, which we took up only after seeing those misses. No measurement tests the barrier or the field."}, "notes": ["The polarisation is the change from the reference, a non-polar structure halfway to the reversed crystal, on the one branch that the Berry phase follows over 7 points of a path from there to the crystal, which are interpolated and not relaxed. It is the charge that this route carries, and one that moves other atoms, or turns whole molecules, can give another size or the opposite sign.", "The reference is the top of the path. Another route could be easier.", "References were sought only in the crystal's primitive cell. An antipolar order that needs a larger cell wasn't tried, and could lie far lower, even below the crystal.", "The remaining notes are on the crystal's structure and ground state.", "In our tests on oxides, the gap in r²SCAN with a U missed measured ones by 0.5 eV on average, and was about as often too wide as too narrow.", "r²SCAN+U can choose the wrong magnetic order, or give one to a crystal that really has none."], "caution": "Some of these results are doubtful; see the notes after them.", "structure": {"cell": {"a": 5.242, "b": 13.626, "c": 7.447, "beta": 102.32}, "sites": [["Cs", "2a", 0.1137, -0.0011, 0.3323], ["Mn", "2a", 0.0021, 0.2653, 0.0141], ["P", "2a", 0.2896, 0.6796, 0.3617], ["P", "2a", 0.3654, 0.3213, 0.4037], ["P", "2a", 0.4964, 0.9052, 0.9277], ["P", "2a", 0.5004, 0.6254, 0.0532], ["O", "2a", 0.1268, 0.2807, 0.2739], ["O", "2a", 0.135, 0.7602, 0.2456], ["O", "2a", 0.1594, 0.5904, 0.404], ["O", "2a", 0.2387, 0.897, 0.9769], ["O", "2a", 0.2467, 0.1327, 0.0038], ["O", "2a", 0.2736, 0.6817, 0.9394], ["O", "2a", 0.284, 0.3433, 0.9666], ["O", "2a", 0.337, 0.3757, 0.5675], ["O", "2a", 0.3967, 0.5147, 0.0425], ["O", "2a", 0.4431, 0.7283, 0.5477], ["O", "2a", 0.4684, 0.153, 0.7362], ["O", "2a", 0.4702, 0.8871, 0.7134]], "relaxed_in": "r²SCAN+U (U = 1.7 eV on Mn)", "starting_structure": "a measured one from the Crystallography Open Database"}, "values": {"spontaneous_polarisation_μC_per_cm2": 0.7, "switching_barrier_upper_bound_meV_per_atom": 14.0, "polar_well_depth_upper_bound_meV_per_atom": null, "ideal_switching_field_upper_bound_MV_per_cm": null, "its_components_along_the_axes_μC_per_cm2": {"b": 0.7}, "quanta_between_branches_μC_per_cm2": {"b": 42.0}, "shifts_along_the_polarisation_Å": {"Cs": -0.12, "Mn": 0.1, "P1": -0.16, "P2": -0.05, "P3": 0.08, "P4": 0.12, "O1": 0.34, "O2": 0.0, "O3": -0.44, "O4": 0.07, "O5": 0.12, "O6": 0.06, "O7": 0.07, "O8": -0.24, "O9": 0.09, "O10": -0.4, "O11": 0.25, "O12": 0.08}, "reference_band_gap_eV": 1.9, "reference_energy_above_the_crystal_meV_per_atom": null, "reference_structure": {"space_group": "P2_1/m", "cell": {"a": 5.13, "b": 13.779, "c": 7.712, "beta": 100.37}, "sites": [["Cs", "2e", 0.1771, 0.25, 0.3352], ["Mn", "2a", 0, 0, 0], ["P", "4f", 0.2985, 0.5667, 0.3763], ["P", "4f", 0.4997, 0.6415, 0.0694], ["O", "2d", 0.5, 0, 0.5], ["O", "2e", 0.6092, 0.25, 0.9615], ["O", "4f", 0.1361, 0.002, 0.2462], ["O", "4f", 0.1698, 0.6353, 0.4782], ["O", "4f", 0.2288, 0.134, 0.9695], ["O", "4f", 0.2891, 0.5804, 0.9586], ["O", "4f", 0.4983, 0.1236, 0.7273]]}}, "ground_state": {"method": "r²SCAN+U", "program": "dft", "energy_above_hull_meV_per_atom": 0, "magnetic_order": "ferromagnetic", "kind_of_order_is_decided_in_this_method": false}, "notes_on_the_results": {"notes": ["Those differ slightly, which adds to the error of any difference between the runs, and can by itself fail a check.", "Relaxed with its symmetry held, the reference came out 14.0 meV per atom above the crystal. It is given with its own axes, origin and order of sites.", "The shifts of the crystal's sites run from the reference to the crystal, and are measured from the mean of the O atoms. The largest shift in any direction is 1.01 Å, of O.", "No switching field is given, since the polarisation is under 1 μC/cm².", "The path has a gap at every point that was calculated.", "Another reference, in space group P2_1/m, lies 8.4 meV per atom above the crystal. It gives no polarisation, since the electrons' state and its Berry phase couldn't be followed smoothly to it.", "The lowest reference did relax, but we give no depth for the polar well where a calculation on its route failed or is in doubt.", "With a U this crystal's electrons have several states, which weren't searched again in the reference. That could therefore lie lower, so its energy, the well's depth and the field aren't given as values. Where a reference slides back into the crystal, it is relaxed again from a symmetric filling of the orbitals, which can leave it tens of meV per atom too high.", "The remaining notes are on the crystal's structure and ground state.", "The magnetic order is undecided, since the lowest states are too close to rank with confidence."]}, "run_times": {"this_property": ["r²SCAN+U relaxation, 3 runs (36 atoms, 24 k-points, spin-polarised): from 21 s (2 steps) to 72 s (18 steps) on 16 vCPUs (AMD EPYC), summing to 2.2 min.", "r²SCAN+U single point, 2 runs (36 atoms, 80 k-points, spin-polarised): 40 to 43 s each on 16 vCPUs (AMD EPYC).", "r²SCAN+U single point with band energies, 5 runs (36 atoms, 80 k-points, spin-polarised): from 48 s (bands at 10 k-points) to 71 s (bands at 75 k-points) on 16 vCPUs (AMD EPYC), summing to 5.1 min.", "r²SCAN+U single point with Berry-phase polarisation, 6 runs (36 atoms, 40 k-points, spin-polarised): 1.9 to 3.3 min each on 16 vCPUs (AMD EPYC), summing to 17 min.", "r²SCAN+U single point with Berry-phase polarisation, 12 runs (36 atoms, 40 k-points, spin-polarised): 27 to 54 s each on 16 vCPUs (AMD EPYC), summing to 8.0 min.", "Together these used 9.0 vCPU-hours."]}}